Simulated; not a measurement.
{"formula": "YInTe2", "space_group": "Pmmn", "property": "electric field gradients and quadrupole couplings", "method": {"name": "r²SCAN+rVV10", "program": "dft", "known_error": "In our tests on 74 crystals, 83 quadrupole couplings of various elements lay typically 10% from the measured ones, and within 25% four times in five, though small ones can be far off."}, "notes": ["The gradients are for atoms at rest. Vzz is the tensor's principal value of largest size. A coupling is the size of eQVzz/h, for the isotope's tabulated quadrupole moment Q (Stone, IAEA, INDC(NDS)-0833, 2021). A site's number counts its element's sites in the structure's order.", "Spin–orbit coupling is left out, which can move the gradients at and beside In and Te. In our tests it moved some heavy elements' by next to nothing, and Bi's in Bi₂Se₃ by over half."], "caution": "The crystal's structure or ground state is in some doubt; see the notes after the results.", "structure": {"origin_choice": 2, "cell": {"a": 4.325, "b": 6.375, "c": 9.562}, "sites": [["Y", "2a", 0.25, 0.25, 0.1175], ["In", "2a", 0.25, 0.25, 0.6057], ["Te", "2b", 0.25, 0.75, 0.1164], ["Te", "2b", 0.25, 0.75, 0.6624]], "relaxed_in": "r²SCAN+rVV10", "starting_structure": "a calculated one from the Alexandria database"}, "values": {"sites": {"Y": {"Vzz_1e21_V_per_m2": 5.73, "asymmetry": 0.11}, "In": {"Vzz_1e21_V_per_m2": -7.52, "asymmetry": 0.2, "Vzz_axis": "along b (towards a neighbouring Te)", "isotope": "115In", "quadrupole_coupling_size_MHz": 140, "highest_NQR_line_MHz": 23.3}, "Te1": {"Vzz_1e21_V_per_m2": -4.38, "asymmetry": 0.75}, "Te2": {"Vzz_1e21_V_per_m2": -6.33, "asymmetry": 0.42}}}, "ground_state": {"method": "r²SCAN+rVV10", "program": "dft", "energy_above_hull_meV_per_atom": 61, "magnetic_order": "none"}, "notes_on_the_results": {"notes": ["By Löwdin's projections, In's p orbital along the axis of Vzz holds 0.46 electrons, and the two across it 0.35 each on average. These counts move charge from anions to cations, so they compare only between sites with like neighbours, and to about 0.03 electron. In our tests an imbalance of under 0.2 electron followed the gradient poorly.", "The remaining notes are on the crystal's structure and ground state.", "Another structure of this formula, one built by analogy with a form of TlYTe₂, in space group R-3m, lies 42 meV per atom below the crystal.", "In r²SCAN+rVV10, a gap as narrow as this crystal's is often half the real one, or less."]}, "run_times": {"this_property": ["r²SCAN+rVV10 single point with electric field gradients (8 atoms, 144 k-points): 15 s on 4 vCPUs (Intel Xeon).", "r²SCAN+rVV10 single point (8 atoms, 144 k-points): 29 s on 4 vCPUs (Intel Xeon).", "Together these used 2.9 vCPU-minutes."]}}